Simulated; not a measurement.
{"formula": "AuNb8Se20", "space_group": "C2/m", "property": "band gap", "method": {"name": "HSE06, without phonons or spin–orbit coupling", "program": "dft", "known_error": "In our tests HSE06 left no gap in two magnets that are measured to have one of about 1 eV or more."}, "notes": ["The calculation keeps the crystal's symmetry, so it could miss a gap that needs orbitals or charges to order, or atoms to pair.", "Spin–orbit coupling, which is left out, can open a gap in a partly filled 4d or 5d shell.", "An atomic sphere holds only a third to three quarters of a 4d or 5d ion's spin."], "values": {"band_gap_eV": 0.0, "sizes_of_the_largest_moments_within_atomic_spheres_μB": {"Nb": 0.31}}, "structure": {"cell": {"a": 20.441, "b": 3.463, "c": 19.475, "beta": 107.04}, "sites": [["Au", "2a", 0, 0, 0], ["Nb", "4i", 0.1715, 0, 0.8114], ["Nb", "4i", 0.2263, 0, 0.279], ["Nb", "4i", 0.3489, 0, 0.5558], ["Nb", "4i", 0.4169, 0, 0.0989], ["Se", "4i", 0.0179, 0, 0.1328], ["Se", "4i", 0.0508, 0, 0.3913], ["Se", "4i", 0.098, 0, 0.5174], ["Se", "4i", 0.1223, 0, 0.0063], ["Se", "4i", 0.1736, 0, 0.6772], ["Se", "4i", 0.2433, 0, 0.4278], ["Se", "4i", 0.2891, 0, 0.0857], ["Se", "4i", 0.303, 0, 0.8256], ["Se", "4i", 0.3629, 0, 0.6985], ["Se", "4i", 0.4277, 0, 0.2342]], "relaxed_in": "r²SCAN+rVV10", "starting_structure": "a guess, made by putting other elements into another crystal's structure, and relaxing or resizing it with learned potentials"}, "ground_state": {"method": "r²SCAN+rVV10", "program": "dft", "energy_above_hull_meV_per_atom": 0, "band_gap_eV": 0.0, "band_gap_with_spin_orbit_eV": 0.0, "magnetic_order": "ferromagnetic", "kind_of_order_is_decided_in_this_method": false}, "notes_on_the_results": {"notes": ["Neither spin has a gap at the Fermi level in HSE06.", "The remaining notes are on the crystal's structure and ground state.", "The magnetic order is undecided, since a further order might lie lower by a rougher run, and the search that included it couldn't be completed. DFT often gives a metal weak moments that the real one lacks, so this one's may not be real."]}, "run_times": {"this_property": ["HSE06 single point with band energies (29 atoms, 12 k-points, bands at 8 k-points, spin-polarised): 4.0 min on 32 vCPUs (Intel Xeon).", "PBEsol+U single point, 5 runs (29 atoms, 12 k-points, spin-polarised): 46 to 85 s each on 4 vCPUs (Intel Xeon), summing to 5.3 min.", "PBEsol+U search for the lowest filling of the orbitals (29 atoms, 12 k-points, spin-polarised, light settings): 10 min on 16 vCPUs (Intel Xeon).", "HSE06 single point with band energies (29 atoms, 12 k-points, bands at 8 k-points, spin-polarised): 27 min on 32 vCPUs (Intel Xeon).", "Together these used 20 vCPU-hours."]}}